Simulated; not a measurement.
{"film": "amorphous InGaZnO₄ of low density (5.24 g/cm³)", "defect": "one H in an oxygen vacancy", "method": "Plane-wave PAW DFT in VASP 6.6.1, with the potentials In_d, Ga_d_GW, Zn, O and H, at 450 eV, in a periodic amorphous cell of about 72 metal atoms, made self-consistent at the one k-point (¼, ¼, ¼). Each run begins with a rough one in PBEsol, which in a charged cell gives a BRMIX warning, as it starts from neutral atoms. Every run is a single point at a structure that r²SCAN relaxed in our DFT code, in a cell that a learned potential had quenched. A defect's structure is a minimum from a search about one site. It needn't be the lowest there, nor its charge the stable one. The cell has one defect for about 100 O, and a uniform background cancels any charge. Its O are matched to the perfect film's by the least movement, which also names any vacant site, and a distance from the defect is from the nearest of that site and its H. r²SCAN and LAK are meta-GGAs, and HSE06 is a screened hybrid. A quadrupole coupling, as NMR sees it, is C_Q = eQV_zz/h, where V_zz is the largest principal value in size of the electric field gradient at the nucleus, with the atoms at rest and no spin. η is that tensor's asymmetry, from 0 to 1, and near 1 the sign of C_Q means little. Q is 2.85783 for ²H, −25.58 for ¹⁷O, 772 for ¹¹⁵In, 107 for ⁷¹Ga and 122 for ⁶⁷Zn, in mb (Pyykkö, Mol. Phys. 116, 1328, 2018), the last good to 8%. The cores are frozen, so their polarisation is left out. The atoms described are any H, any hydroxyl's O, the nearest metal to any H on metal and, where electrons are trapped, the nearby metal or pair of metals whose spheres gain most s electrons in r²SCAN. Beside an H, those must also match the metals that hold the electrons in our DFT code. If that leaves no O or no metal, the most changed one is added, which is that within 4 Å whose 1s level the defect moves most, up or down. In, Ga and Zn count as bonded to O within 2.65, 2.35 and 2.5 Å, and to H within 2.45, 2.2 and 2.25, and H to O within 1.3.", "film's_making": "The film is modelled by 8 cubic, periodic and stoichiometric cells of 168 atoms, with no surface and no hydrogen of their own. A learned potential cooled each from a melt, at 10 K/ps from 1,900 to 700 K, in a swollen box that it then released, which left it less dense, with wider voids. r²SCAN relaxed the cells to zero pressure, though a cube keeps a shear stress of about 1 GPa, and aged them: it put a vacancy (neutral, and +2) or a proton at each O, or a hydride beside each metal atom, relaxed, undid that and relaxed again, and kept any form that was over 0.04 eV lower with no O–O or metal–metal bond. A wider search can still find lower ones. A sputtered or ALD film isn't made so, and its structure may differ.", "known_errors": "Against PySCF's r²SCAN with all electrons in 11 small molecules, the gradients at In, Ga and Zn were on average 10 to 12% too small with the usual potentials, and 2 to 4% with semicore ones, which free the next s and p shells. With either they were about 4% too small at O, and 3% too large at H. In four cells of amorphous InGaZnO₄, semicore potentials raised In's by 10%, Ga's by 9% and Zn's by 4%. No value here is corrected for that. In five defects' cells with the usual potentials, a cutoff of 600 eV or four k-points moved an element's in r²SCAN by under 1% on average. No larger cell was tried, and no second code has repeated a film.", "lab_check": "Against seven measured couplings of Zn, Ga and O in crystalline oxides and hydroxides, r²SCAN's median miss was 20%, which misses our bar of 15%, LAK's 20% and HSE06's 18%. r²SCAN's were 20 to 26% too small at three Ga, 43% at the one Zn, and up to 17% too large at three O. With semicore potentials, which we tried afterwards, its median miss was 18%. We found none at In or H, or in a film.", "series": "Quadrupole couplings: single H atoms in oxygen vacancies in amorphous InGaZnO₄ of low density (5.24 g/cm³)", "cell": {"name": "cell 3, site 156", "atoms_with_no_defect": "In24 Ga24 Zn24 O96", "side_Å": 13.47, "film's_density_g/cm³": 5.24}, "charge": "+1", "hydrogen_is": "H on metal", "metals_about_the_vacant_site_in_the_perfect_film": "Ga2Zn", "atoms_within_4_Å_of_the_defect_or_described_below,_by_their_numbers_in_this_cell,_xyz_in_Å": "the vacant site: -0.21 0.39 -0.23; H 167: 0.00 0.00 0.00; Ga 31: 0.66 -0.61 -1.36; Zn 61: 0.15 0.82 1.52; O 73: -0.27 -0.01 -2.80; O 103: -1.80 1.36 1.63; O 152: 1.94 1.55 0.95; O 127: 0.37 -2.46 -1.11; Ga 27: -2.84 1.21 0.08; O 120: -2.12 2.20 -1.31; O 76: -3.02 -0.54 -0.52; O 92: 2.48 -0.23 -1.63; O 150: 0.17 -2.21 2.09; Ga 45: 0.65 -3.23 0.57; Zn 60: -1.19 1.71 -3.15; O 77: 0.97 0.45 3.25; O 160: 0.34 3.98 0.31; Ga 40: 1.99 3.30 0.37; In 9: 3.67 0.94 -0.39; In 18: -1.12 4.12 -1.17; Zn 64: 2.87 0.80 2.61", "about_this_form": ["This form is a minimum in r²SCAN, but not in HSE06. Relaxing it in HSE06 in our DFT code led to another structure, with a move of 0.6 Å and a formation energy about 0.1 eV lower. All values here, HSE06's included, are at r²SCAN's structure.", "The film doesn't go back once this defect is undone, so its changes include a lasting rearrangement."], "nuclei": [{"nucleus": "²H of atom 167", "is": "an H on metal", "neighbours_(and_how_many_O_each_metal_has)": "Ga at 1.63 Å (3 O), Zn at 1.73 Å (3 O); nearest O at 2.66 and 2.72 Å", "C_Q_MHz": {"r²SCAN": 0.094, "LAK": 0.097, "HSE06": 0.097}, "η": {"r²SCAN": 0.08, "LAK": 0.08, "HSE06": 0.08}}, {"nucleus": "¹⁷O of atom 103", "is": "the most changed O within 4 Å", "neighbours_(and_how_many_O_each_metal_has)": "Ga at 1.87 Å (4 O), Zn at 2.02 Å (3 O), In at 2.06 Å (4 O)", "from_the_defect_Å": 2.64, "in_the_perfect_film": "Ga at 1.88 Å (4 O), In at 1.99 Å (4 O), Zn at 2.01 Å (4 O)", "moved_from_there_Å": 0.22, "in_the_perfect_film_in_r²SCAN": {"C_Q_MHz": 5.81, "η": 0.83}, "C_Q_MHz": {"r²SCAN": 6.66, "LAK": 6.16, "HSE06": 6.9}, "η": {"r²SCAN": 0.4, "LAK": 0.39, "HSE06": 0.43}}, {"nucleus": "⁷¹Ga of atom 31", "is": "the nearest metal to an H on metal", "neighbours": "O at 1.82, 1.88 and 1.89 Å; H at 1.63 Å; nearest metal Zn at 3.16 Å", "from_the_defect_Å": 1.63, "in_the_perfect_film": "O at 1.80, 1.83, 1.87 and 1.87 Å; nearest metal Zn at 2.84 Å", "moved_from_there_Å": 0.19, "in_the_perfect_film_in_r²SCAN": {"C_Q_MHz": -15.4, "η": 0.89}, "C_Q_MHz": {"r²SCAN": 9.6, "LAK": 9.6, "HSE06": 10.0}, "η": {"r²SCAN": 0.78, "LAK": 0.79, "HSE06": 0.81}}], "other_atoms_within_4_Å": {"columns": "the atom (and its neighbours), its distance from the defect in Å, C_Q in MHz in the perfect film in r²SCAN, the same here in r²SCAN, LAK and HSE06, and η here in r²SCAN", "rows": ["Zn 61 (3 O and 1 H, was 4 O) 1.73 38.2 29.0 29.6 29.4 0.25", "O 73 (InGaZn, was In2GaZn) 2.59 -2.52 5.19 4.73 5.40 0.63", "O 152 (InGaZn2) 2.66 2.90 2.83 2.67 2.95 0.19", "O 127 (InGa2) 2.72 5.24 6.16 5.74 6.37 0.49", "Ga 27 (4 O) 2.77 15.6 12.1 12.0 12.4 0.21", "O 120 (In2GaZn, was In2Ga) 2.85 4.59 -2.50 -2.30 -2.62 0.71", "O 76 (InGa2) 2.97 6.42 5.94 5.57 6.14 0.47", "O 92 (InGaZn) 2.97 5.27 6.28 5.80 6.52 0.38", "O 150 (InGa2) 3.05 4.74 4.61 4.29 4.79 0.74", "Ga 45 (4 O) 3.34 -12.5 10.8 10.7 11.0 0.58", "Zn 60 (4 O) 3.34 36.7 29.8 30.4 30.3 0.59", "O 77 (InZn3) 3.42 1.54 1.57 1.49 1.63 0.76", "O 160 (In2Ga) 3.67 5.09 4.96 4.48 5.25 0.41", "Ga 40 (4 O) 3.70 -16.1 -16.7 -16.7 -17.3 0.46", "In 9 (5 O) 3.81 144 156 153 163 0.34", "In 18 (5 O) 3.95 249 -203 -199 -216 0.95", "Zn 64 (4 O) 3.96 21.6 21.8 22.3 22.3 0.69"]}, "run_times": ["r²SCAN ground state, with core levels and field gradients, in VASP, 2 runs (168 atoms): 871 to 925 s each on 16 vCPUs (AMD EPYC, Intel Xeon).", "LAK ground state, with core levels and field gradients, in VASP (168 atoms): 1,172 s on 16 vCPUs (AMD EPYC).", "HSE06 ground state, with core levels and field gradients, in VASP (168 atoms): 4,340 s on 16 vCPUs (AMD EPYC)."]}